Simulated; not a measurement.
{"formula": "HoNi4B", "space_group": "P6/mmm", "property": "electron–phonon coupling and superconductivity", "method": {"name": "Harmonic phonons and their coupling to the electrons by linear response in r²SCAN, without spin–orbit coupling, and then the isotropic Eliashberg equations, with an assumed μ* of 0.13, the conventional value (arXiv:cond-mat/9604124), which we take at the phonons' root mean square energy", "program": "our DFT code", "known_error": "In our tests on 39 superconductors it gave 0.3 to 5.5 times the measured transition temperature, and typically 1.3 times, on 20 its λ was typically 1.5 times the value inferred from experiment, and a few metals that hardly superconduct, or don't, got transitions of up to 12 K, but no crystal in those tests has 4f moments."}, "notes": ["The mesh of phonons stands for a supercell 14 Å wide. The electrons' smearing of 0.4 eV, with which the phonons were calculated, can hide a weak charge-density wave. For the sums over the Fermi surface, the phonons and their coupling were interpolated onto a much denser mesh.", "The 4f moments of Ho, which would break the pairs and could remove any transition, are left out.", "A transition temperature of zero means that none was found down to 0.1 K.", "The remaining notes are on the crystal's structure and ground state.", "Ho is calculated as trivalent, with its 4f electrons held in the core, so their moment and levels are left out. Its PAW file is pslibrary's, regenerated with an added f projector that was set by agreement with VASP."], "caution": "Some of these results are doubtful; see the notes after them.", "values": {"electron_phonon_coupling_lambda": 0.23, "lambda_by_the_element_that_moves": {"Ho": 0.06, "Ni": 0.15, "B": 0.02}, "three_lowest_branches_share_of_lambda_percent": 16, "most_strongly_coupled_share_of_the_zone_that_gives_half_of_lambda_percent": 42, "superconducting_temperature_without_4f_moments_K": 0.0, "superconducting_temperature_at_other_mu_star_without_4f_moments_K": {"0.10": 0, "0.16": 0}, "superconducting_temperature_anisotropic_without_4f_moments_K": 0.0, "sommerfeld_coefficient_with_phonon_enhancement_mJ_per_K2_per_mol_of_formula_units": 6.3, "states_of_both_spins_at_fermi_level_per_eV_per_atom": 0.36, "plasma_energy_eV": 3.7, "root_mean_square_fermi_speed_1e6_m_per_s": 0.42, "coupling_weighted_logarithmic_mean_phonon_energy_meV": 18, "coupling_weighted_root_mean_square_phonon_energy_meV": 26, "lambda_times_mean_square_phonon_energy_meV2": 160, "phonon_energy_below_which_half_of_lambda_lies_meV": 17, "highest_phonon_energy_meV": 80}, "structure": {"cell": {"a": 4.916, "c": 6.88}, "sites": [["Ho", "1a", 0, 0, 0], ["Ho", "1b", 0, 0, 0.5], ["Ni", "2c", "1/3", "2/3", 0], ["Ni", "6i", 0.5, 0, 0.2913], ["B", "2d", "1/3", "2/3", 0.5]], "relaxed_in": "r²SCAN", "starting_structure": "a measured one from the Crystallography Open Database"}, "ground_state": {"method": "r²SCAN", "program": "our DFT code", "energy_above_hull_meV_per_atom": 0, "magnetic_order_without_4f_moments": "none"}, "notes_on_the_results": {"notes": ["With an eighth of the points on the mesh for the Fermi surface, λ comes out 2% lower. The full mesh's density of states is within 3% of the converged one. The phonons' own mesh wasn't refined. At q = (0.5, 0, 0) and q = (0.5, 0, 0.5) in the reciprocal axes of the cell that is given, where a distortion would double the primitive cell, the phonons are merely interpolated, so an instability there could be missed."]}, "run_times": {"this_property": ["Our DFT code, r²SCAN single point, 2 runs (12 atoms): 9 s (100 k-points) and 21 s (700 k-points) on 4 vCPUs (AMD EPYC).", "Our DFT code, r²SCAN relaxation (12 atoms, 384 k-points, 4 steps): 10 s on 16 vCPUs (AMD EPYC).", "Our DFT code, r²SCAN DFPT electron–phonon coupling with its ground state, Boltzmann resistivity and Eliashberg equations (12 atoms, 144 k-points, 18-point q-mesh, 3,888-point fine k- and q-mesh): 11 min on 60 vCPUs (Intel Xeon).", "Together these used 11 vCPU-hours."]}}